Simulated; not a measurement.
{"formula": "Mg2CoCr3S8", "space_group": "R-3m", "property": "relaxed structure and formation energy", "method": {"name": "r²SCAN", "program": "dft", "known_error": "On compounds other than oxides and halides in our tests, it missed measured formation enthalpies by 0.06 eV per atom and volumes by 1.6% on average. Its competing phases and elements may have used one too. Put on one zero, their energies agreed within 0.13 meV per atom in nine of ten, but about one magnetic run in fifty ended in another state."}, "notes": ["A learned potential took the relaxation's first steps, and DFT finished it. No distortion of lower symmetry was looked for, except any that an order of spins or orbitals brings, so the crystal may be unstable against one.", "The hull is built from a list of measured and predicted phases of these elements, in the same method. Most of those were relaxed by a learned potential and then loosely by DFT, which in a few left the potential's cell as it was.", "In our tests the cohesive energies of 22 transition metals missed by 0.4 eV per atom on average, and a compound carries its elements' errors in proportion.", "A label such as S1 counts that element's sites, in the structure's order.", "Our list of phases has no other structure of this formula, so none was compared.", "The relaxed crystal is itself among the listed phases, one from the Materials Project.", "Its gap is called direct or indirect in the zone of the magnetic cell, which is twice as large as the crystal's primitive cell and folds its bands.", "r²SCAN can choose the wrong magnetic order, or give one to a crystal that really has none."], "caution": "Some of these results are doubtful; see the notes after them.", "values": {"formation_energy_eV_per_atom": -1.11, "energy_above_hull_meV_per_atom": 37, "cohesive_energy_eV_per_atom": 4.13, "band_gap_eV": 1.13, "gap_is_direct": false, "least_direct_gap_eV": 1.21, "density_g_per_cm3": 3.37, "volume_Å3_per_atom": 18.29, "magnetic_order": "antiferromagnetic", "kind_of_order_is_decided_in_this_method": true, "net_moment_μB_per_formula_unit": 0.0, "dimensions_of_bonding": 3, "is_polar": false, "nearest_neighbours_Å": {"Co–S": 2.32, "Mg–S": 2.39, "Cr–S": 2.4}, "neighbours": {"Mg": "4 S (1 at 2.39 and 3 at 2.43 Å) [MgS₄ tetrahedron]", "Co": "6 S at 2.32 Å [CoS₆ octahedron, angles 85 to 95°]", "Cr": "6 S (2 at 2.40 and 4 at 2.42 Å) [CrS₆ octahedron, angles 80 to 100°]", "S1": "1 Mg at 2.39 Å and 3 Cr at 2.40 Å", "S2": "1 Co at 2.32 Å, 2 Cr at 2.42 Å and 1 Mg at 2.43 Å"}, "shortest_distances_of_other_pairs_Å": {"Co–Cr": 3.56, "Cr–Cr": 3.57}, "lowest_mixture_of_other_formulas": [{"formula": "MgCr2S4", "space_group": "Fd-3m", "share_of_atoms": 0.75, "formation_energy_eV_per_atom": -1.248, "structure_is_from": "the Materials Project"}, {"formula": "Co3S4", "space_group": "Fd-3m", "share_of_atoms": 0.125, "formation_energy_eV_per_atom": -0.541, "structure_is_from": "the Materials Project"}, {"formula": "MgS", "space_group": "Fm-3m", "share_of_atoms": 0.071, "formation_energy_eV_per_atom": -1.677, "structure_is_from": "the Materials Project"}, {"formula": "CoS2", "space_group": "Pa-3", "share_of_atoms": 0.054, "formation_energy_eV_per_atom": -0.46, "structure_is_from": "the Materials Project"}], "energy_above_that_mixture_meV_per_atom": 37}, "structure": {"cell": {"a": 7.137, "c": 17.413}, "sites": [["Mg", "6c", 0, 0, 0.3748], ["Co", "3a", 0, 0, 0], ["Cr", "9d", 0.5, 0, 0.5], ["S", "6c", 0, 0, 0.2374], ["S", "18h", 0.146, 0.854, 0.0841]], "relaxed_in": "r²SCAN", "before_relaxation": {"source": "a calculated one from the Materials Project", "space_group": "R-3m", "cell": {"a": 7.16, "c": 17.507}, "sites": [["Mg", "6c", 0, 0, 0.375], ["Co", "3a", 0, 0, 0], ["Cr", "9d", 0.5, 0, 0.5], ["S", "6c", 0, 0, 0.237], ["S", "18h", 0.1445, 0.8555, 0.0842]]}}, "notes_on_the_results": {"notes": ["Through its 4 S, Mg shares corners with 3 Co and 9 Cr. Through its 6 S, Co shares edges with 6 Cr, and corners with 6 Mg. Through its 6 S, Cr shares edges with 2 Co and 4 Cr, and corners with 6 Mg.", "The formation energy is relative to hcp Mg, ferromagnetic fcc Co (lower in r²SCAN than its usual form), antiferromagnetic bcc Cr and orthorhombic S₈.", "Without a U, the gap in r²SCAN of a compound with moments on an open d shell can be several times too narrow."]}, "run_times": {"relaxation_and_ground_state": ["The learned potential PET-OMat, first guess at the structure, which DFT may not use (14 atoms): 15 s on 4 vCPUs (AMD EPYC).", "r²SCAN single point, 8 runs: from 7 s (14 atoms, 50 k-points, spin-polarised) to 64 s (28 atoms, 98 k-points, spin-polarised) on 4 vCPUs, summing to 2.2 min.", "r²SCAN single point, 9 runs (spin-polarised, light settings): from 10 s to 26 s (both of those: 14 atoms, 196 k-points) on 16 vCPUs, summing to 2.5 min.", "r²SCAN relaxation (14 atoms, 50 k-points, spin-polarised, 6 steps): 20 s on 4 vCPUs (Intel Xeon 6975P-C).", "r²SCAN single point with band energies, 3 runs (28 atoms, 98 k-points, spin-polarised): from 50 s (bands at 28 k-points) to 3.4 min (bands at 42 k-points) on 4 vCPUs, summing to 5.6 min.", "Together these used 74 vCPU-minutes."]}}